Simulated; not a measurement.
{"formula": "YV2Co2", "space_group": "I4/mmm", "property": "optical response and colour of a metal", "method": {"name": "r²SCAN", "program": "dft", "known_error": "In our tests on 21 metals, its reflectance near 633 nm missed the measured one by 4 percentage points in the median, but by 19 to 28 in copper, TiN and AuAl₂, and in an earlier test by 38 in VN."}, "notes": ["The spectrum is that of independent particles, without local fields or spin–orbit coupling. The free electrons' damping isn't calculated, but taken as 0.1 eV. The transitions between bands are smeared by 0.1 eV, and their lifetimes, which would smooth peaks and dips, are left out.", "A reflectance is a flat surface's at normal incidence, and the colour is that of its mirror reflection in daylight. They and ε are means over polarisations. The film is free-standing and has that mean ε, and the sunlight is AM1.5G. The sphere is far smaller than the wavelength, and a value for a range is a mean over photon energy. The dip is the lowest clear local minimum from 390 to 750 nm, and its place is only rough.", "The lowest plasmon is taken as the first energy at which ε₁ rises through zero with an ε₂ under 2, or under 5 if that zero is sharp. The strongest peak of energy loss can lie far higher. Over 8 eV ε₁ often grazes zero, so the plasmon can be many eV wide, and another zero could have counted. Its energy hasn't been tested against measurement.", "The remaining notes are on the crystal's structure and ground state.", "r²SCAN puts the magnetic metals Cr, Fe and Co too low in energy beside many of their compounds, so one that has been made can seem unstable, most of all where that element is among its competing phases."], "structure": {"cell": {"a": 4.02, "c": 9.542}, "sites": [["Y", "2a", 0, 0, 0], ["V", "4d", 0, 0.5, 0.25], ["Co", "4e", 0, 0, 0.3723]], "relaxed_in": "r²SCAN", "starting_structure": "a calculated one from the Alexandria database"}, "values": {"unscreened_plasma_energy_of_free_electrons_eV": 4.33, "least_unscreened_plasma_energy_over_polarisations_eV": 3.97, "polarisation_of_plasmon_and_onset": "across c", "lowest_plasmon_eV": 15.56, "interband_onset_eV": null, "reflectance_percent": {"450 nm": 58, "550 nm": 53, "633 nm": 54, "650 nm": 55}, "permittivity_at_633_nm": {"ε1": 4.1, "ε2": 23}, "dip_in_reflectance": {"wavelength_nm": 390, "reflectance_percent": 53}, "interband_ε2": {"0.5 eV": 24, "0.75 eV": 33, "1 eV": 28, "1.25 eV": 22, "1.5 eV": 25, "2 eV": 22, "3 eV": 19, "5 eV": 9.3}, "colour_CIELAB": {"L*": 78, "a*": 1, "b*": -4, "C*": 4}, "sunlight_absorbed_by_an_opaque_piece_percent": 44, "daylight_through_a_10_nm_film_percent": 19, "width_of_hyperbolic_range_eV": 0.0, "absorption_of_a_small_sphere_in_water_um2_per_um3": {"400 to 700 nm": 10, "700 to 1350 nm": 4.6}, "mean_interband_ε2_from_800_to_2500_nm": 26}, "ground_state": {"method": "r²SCAN", "program": "dft", "energy_above_hull_meV_per_atom": 95, "magnetic_order": "none"}, "notes_on_the_results": {"notes": ["The free electrons' plasma energy is 4.33 eV (4.5 across c and 4.0 along c). The plasmon is given for light polarised across c, where the crystal conducts best. That polarisation's ε₁ first rises through zero at 1.11 eV, but with an ε₂ of 24 that is too damped to count as a plasmon. The lowest zero that is sharp, or has little loss, is the plasmon at 15.56 eV.", "Up to 8 eV, the mean ε₂ of the transitions between bands has local peaks of 32 at 0.8 eV, 30 at 1.7 eV and 26 at 2.6 eV. For light polarised across c, the ε₂ of the transitions between bands is already over 1 at 0.3 eV, the lowest energy that is looked at, so no onset is given. A clear window, in which it stays under 1 just above the plasmon, is looked for only where the plasmon lies under 5 eV.", "At 633 nm, by axis, ε is 9.8 + 21i across c and −7.5 + 28i along c. Depending on the polarisation, it reflects 50% across c and 64% along c, a contrast of 14 points.", "The absorption of a small sphere of it in water has no strong, clear peak between 0.5 and 5 eV, but rises to 49 μm² per μm³ by 5 eV. The sphere's plasmon needs ε₁ near −3.5 and a small ε₂.", "From 0.63 eV to 1.10 eV, ε₁ is negative for one polarisation and positive for another, and that is the widest of several such stretches. But to count as hyperbolic it has to be larger in size than ε₂ in both, and no such range is 0.05 eV wide. Within that stretch it comes nearest at 0.80 eV, where ε is −10 + 35i across c and 13 + 34i along c."]}, "run_times": {"this_property": ["r²SCAN single point with independent-particle optics (5 atoms, 864 k-points, 86 bands, k·p interpolation between the k-points): 32 s on 4 vCPUs (AMD EPYC)."]}}